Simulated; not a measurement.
{"formula": "CaZr4Se8", "space_group": "R-3m", "property": "electric field gradients and quadrupole couplings", "method": {"name": "r²SCAN+rVV10", "program": "dft", "known_error": "In our tests on 74 crystals, 83 quadrupole couplings of various elements lay typically 10% from the measured ones, and within 25% four times in five, though small ones can be far off."}, "notes": ["The gradients are for atoms at rest. Vzz is the tensor's principal value of largest size. A coupling is the size of eQVzz/h, for the isotope's tabulated quadrupole moment Q (Stone, IAEA, INDC(NDS)-0833, 2021). A site's number counts its element's sites in the structure's order."], "values": {"sites": {"Ca": {"Vzz_1e21_V_per_m2": -0.35, "asymmetry": 0.0, "Vzz_axis": "along c", "isotope": "43Ca", "quadrupole_coupling_size_MHz": 0.347, "highest_NQR_line_MHz": 0.074}, "Zr1": {"Vzz_1e21_V_per_m2": -3.39, "asymmetry": 0.0, "isotope": "91Zr", "quadrupole_coupling_size_MHz": 14.4, "highest_NQR_line_MHz": 4.33}, "Zr2": {"Vzz_1e21_V_per_m2": -3.29, "asymmetry": 0.22, "isotope": "91Zr", "quadrupole_coupling_size_MHz": 14.0, "highest_NQR_line_MHz": 4.16}, "Se1": {"Vzz_1e21_V_per_m2": -0.23, "asymmetry": 0.0}, "Se2": {"Vzz_1e21_V_per_m2": -0.82, "asymmetry": 0.3}}}, "structure": {"cell": {"a": 7.549, "c": 20.448}, "sites": [["Ca", "3a", 0, 0, 0], ["Zr", "3b", 0, 0, 0.5], ["Zr", "9d", 0.5, 0, 0.5], ["Se", "6c", 0, 0, 0.2442], ["Se", "18h", 0.1636, 0.8364, 0.579]], "relaxed_in": "r²SCAN+rVV10", "starting_structure": "a calculated one from the Alexandria database"}, "ground_state": {"method": "r²SCAN+rVV10", "program": "dft", "energy_above_hull_meV_per_atom": 7, "magnetic_order": "none"}, "notes_on_the_results": {"notes": ["At Zr1, Zr2, Se1 and Se2, a coarser mesh of k-points may change the gradient by up to a quarter, or by 0.04 × 10²¹ V/m² where it is small."]}, "run_times": {"this_property": ["r²SCAN+rVV10 single point with electric field gradients, 2 runs (13 atoms): 12 s (320 k-points) and 21 s (700 k-points) on 16 vCPUs (AMD EPYC)."]}}